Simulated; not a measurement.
{"formula": "C9H11AlO2S", "space_group": "P-1", "property": "band gap", "method": {"name": "HSE06, without phonons or spin–orbit coupling, but for the values that name the coupling", "program": "dft", "known_error": "In our tests on crystals of molecules or rare-gas atoms, HSE06's gap was 2 to 4.6 eV narrower than our G₀W₀'s and 3.8 narrower than one measured band gap, though 0.3 above one edge of absorption."}, "values": {"band_gap_eV": 4.94, "gap_type": "direct", "valence_top_at": "Γ", "conduction_bottom_at": "Γ", "least_direct_gap_eV": 4.94, "band_gap_with_spin_orbit_eV": 4.94}, "structure": {"cell": {"a": 7.187, "b": 7.716, "c": 9.562, "alpha": 98.09, "beta": 90.55, "gamma": 109.2}, "sites": [["Al", "2i", 0.211, 0.1127, 0.3603], ["H", "2i", 0.005, -0.0153, 0.1212], ["H", "2i", 0.0307, 0.6956, 0.0561], ["H", "2i", 0.0725, 0.2273, 0.1567], ["H", "2i", 0.1222, 0.9113, 0.7551], ["H", "2i", 0.319, 0.8094, 0.9136], ["H", "2i", 0.3937, 0.5679, 0.3574], ["H", "2i", 0.3196, 0.3255, 0.7884], ["H", "2i", 0.3554, 0.2016, 1.009], ["H", "2i", 0.4334, 0.8289, 0.5509], ["H", "2i", 0.4326, 0.6926, 0.6844], ["H", "2i", 0.4743, 0.9326, 0.7288], ["C", "2i", 0.0202, 0.257, 0.5782], ["C", "2i", 0.0239, 0.1012, 0.2059], ["C", "2i", 0.1742, 0.6943, 0.0906], ["C", "2i", 0.1958, 0.6279, 0.2159], ["C", "2i", 0.3362, 0.757, 0.0105], ["C", "2i", 0.3781, 0.6204, 0.2602], ["C", "2i", 0.4943, 0.1721, 0.3481], ["C", "2i", 0.461, 0.3182, 0.8216], ["C", "2i", 0.5185, 0.7504, 0.0542], ["O", "2i", 0.1214, 0.8931, 0.4297], ["O", "2i", 0.1733, 0.2787, 0.5087], ["S", "2i", 0.0159, 0.4586, 0.6874]], "relaxed_in": "r²SCAN+rVV10", "starting_structure": "a measured one from the Crystallography Open Database"}, "ground_state": {"method": "r²SCAN+rVV10", "program": "dft", "energy_above_hull_meV_per_atom": 262, "band_gap_eV": 3.99, "magnetic_order": "none"}, "notes_on_the_results": {"notes": ["Spin–orbit coupling doesn't change the gap in r²SCAN on this structure, and so is taken not to change HSE06's.", "The remaining notes are on the crystal's structure and ground state.", "Its volume ends 7% smaller than in the measured structure from which it began. The calculation leaves out thermal and zero-point expansion."]}, "run_times": {"this_property": ["HSE06 single point with band energies (48 atoms, 12 k-points, bands at 6 k-points): 23 s on 16 vCPUs (AMD EPYC).", "r²SCAN single point, 2 runs (48 atoms): 7 s (24 k-points) and 13 s (80 k-points) on 16 vCPUs (AMD EPYC).", "r²SCAN single point with band energies, 2 runs (48 atoms, 24 k-points): 9 s (bands at 7 k-points) and 14 s (bands at 106 k-points) on 16 vCPUs (AMD EPYC).", "r²SCAN+SOC single point with band energies (48 atoms, 24 k-points, with a search for the band edges over many further k-points): 19 s on 16 vCPUs (AMD EPYC).", "Together these used 23 vCPU-minutes.", "Of these, the runs added for a study of the band edges with spin–orbit coupling (methods run: r²SCAN, r²SCAN+SOC) used 17 vCPU-minutes.", "A calculation may also rest on runs that weren't added for it."]}}